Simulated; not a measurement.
{"formula": "NiRhZnGe", "space_group": "I-4m2", "property": "optical response and colour of a metal", "method": {"name": "r²SCAN", "program": "dft", "known_error": "In our tests on 21 metals, its reflectance near 633 nm missed the measured one by 4 percentage points in the median, but by 19 to 28 in copper, TiN and AuAl₂, and in an earlier test by 38 in VN."}, "notes": ["The spectrum is that of independent particles, without local fields or spin–orbit coupling. The free electrons' damping isn't calculated, but taken as 0.1 eV. The transitions between bands are smeared by 0.1 eV, and their lifetimes, which would smooth peaks and dips, are left out.", "A reflectance is a flat surface's at normal incidence, and the colour is that of its mirror reflection in daylight. They and ε are means over polarisations. The film is free-standing and has that mean ε, and the sunlight is AM1.5G. The sphere is far smaller than the wavelength, and a value for a range is a mean over photon energy. The dip is the lowest clear local minimum from 390 to 750 nm, and its place is only rough.", "The lowest plasmon is taken as the first energy at which ε₁ rises through zero with an ε₂ under 2, or under 5 if that zero is sharp. The strongest peak of energy loss can lie far higher. Over 8 eV ε₁ often grazes zero, so the plasmon can be many eV wide, and another zero could have counted. Its energy hasn't been tested against measurement."], "values": {"unscreened_plasma_energy_of_free_electrons_eV": 6.05, "least_unscreened_plasma_energy_over_polarisations_eV": 4.89, "polarisation_of_plasmon_and_onset": "along c", "lowest_plasmon_eV": 18.4, "interband_onset_eV": null, "reflectance_percent": {"450 nm": 53, "550 nm": 48, "633 nm": 50, "650 nm": 51}, "permittivity_at_633_nm": {"ε1": 1.3, "ε2": 15}, "dip_in_reflectance": {"wavelength_nm": 560, "reflectance_percent": 48}, "interband_ε2": {"0.5 eV": 43, "0.75 eV": 25, "1 eV": 17, "1.25 eV": 15, "1.5 eV": 13, "2 eV": 15, "3 eV": 10, "5 eV": 12}, "colour_CIELAB": {"L*": 76, "a*": 1, "b*": -3, "C*": 3}, "sunlight_absorbed_by_an_opaque_piece_percent": 41, "daylight_through_a_10_nm_film_percent": 27, "width_of_hyperbolic_range_eV": 0.0, "absorption_of_a_small_sphere_in_water_um2_per_um3": {"400 to 700 nm": 18, "700 to 1350 nm": 6.6}, "mean_interband_ε2_from_800_to_2500_nm": 21}, "structure": {"cell": {"a": 3.882, "c": 6.784}, "sites": [["Ni", "2a", 0, 0, 0], ["Rh", "2b", 0, 0, 0.5], ["Zn", "2c", 0, 0.5, 0.25], ["Ge", "2d", 0, 0.5, 0.75]], "relaxed_in": "r²SCAN", "starting_structure": "a calculated one from the Alexandria database"}, "ground_state": {"method": "r²SCAN", "program": "dft", "energy_above_hull_meV_per_atom": 93, "magnetic_order": "none"}, "notes_on_the_results": {"notes": ["The free electrons' plasma energy is 6.05 eV (4.9 across c and 7.9 along c). The plasmon is given for light polarised along c, where the crystal conducts best. That polarisation's ε₁ first rises through zero at 3.67 eV, but with an ε₂ of 8.3 that is too damped to count as a plasmon. The lowest zero that is sharp, or has little loss, is the plasmon at 18.40 eV.", "Up to 8 eV, the mean ε₂ of the transitions between bands has local peaks of 43 at 0.5 eV, 17 at 2.4 eV, 12 at 5.0 eV and 11 at 6.7 eV. For light polarised along c, the ε₂ of the transitions between bands is already over 1 at 0.3 eV, the lowest energy that is looked at, so no onset is given. A clear window, in which it stays under 1 just above the plasmon, is looked for only where the plasmon lies under 5 eV.", "At 633 nm, by axis, ε is 4.0 + 17i across c and −4.2 + 12i along c. Depending on the polarisation, it reflects 48% across c and 54% along c, a contrast of 6 points.", "Between 0.5 and 5 eV, a small sphere of it in water absorbs with its most prominent peak at 3.48 eV, where its cross-section for each volume is 40 μm² per μm³ and ε is 0.48 + 6.7i for the polarisation that absorbs most. The sphere's plasmon needs ε₁ near −3.5 and a small ε₂.", "From 1.40 eV to 2.57 eV, ε₁ is negative for one polarisation and positive for another, and that is the widest of several such stretches. But to count as hyperbolic it has to be larger in size than ε₂ in both, and no such range is 0.05 eV wide. Within that stretch it comes nearest at 1.64 eV, where ε is 4.6 + 16i across c and −13 + 13i along c."]}, "run_times": {"this_property": ["r²SCAN single point with independent-particle optics (4 atoms, 1,152 k-points, 288-point k-mesh for the optics, 59 bands, k·p interpolation between the k-points): 21 s on 4 vCPUs (AMD EPYC)."]}}